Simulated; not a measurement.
{"formula": "Zn3BeSe4", "space_group": "P-43m", "property": "self-trapping of a carrier as a small polaron", "of": {"carrier": "electron"}, "method": {"name": "r²SCAN supercell at one k-point, searched from several distortions in PBEsol, with the carrier's self-interaction avoided by taking its energy from an orbital of the distorted, neutral cell and its forces from a run with a twentieth of it", "program": "VASP 6.6.1, with our DFT code for the permittivities", "known_error": "In 34 cases in oxides and halides, of which only three were free holes, it agreed with measurement on whether a carrier traps itself."}, "notes": ["A starting distortion around a single atom was calculated for Zn, and for no other element.", "The remaining notes are on the crystal's structure and ground state.", "The gap in r²SCAN is typically 20 to 30% too narrow, by our tests."], "values": {"trapping_energy_eV": 0.0}, "structure": {"cell": {"a": 5.54}, "sites": [["Zn", "3c", 0, 0.5, 0.5], ["Be", "1a", 0, 0, 0], ["Se", "4e", 0.2367, 0.2367, 0.2367]], "relaxed_in": "r²SCAN", "starting_structure": "a calculated one, made by putting other elements into a structure from the Materials Project or the Crystallography Open Database and relaxing it with the learned potential PET-OMat"}, "ground_state": {"method": "r²SCAN", "program": "our DFT code", "energy_above_hull_meV_per_atom": 17, "magnetic_order": "none"}, "notes_on_the_results": {"notes": ["The supercell has 48 atoms, and its images lie 9.6 Å apart. In that cell, at one mean-value k-point, away from Γ, VASP relaxed two starting distortions with PBEsol, in which none bound the electron, and then the likeliest of them with r²SCAN. In r²SCAN, at that k-point, the undistorted cell's lowest empty orbital is 51% on Zn, 35% on Se and 14% on Be, counting only what lies within spheres about the atoms, which would miss much of it if it is s-like.", "No self-trapped electron was found. From the likeliest starting structure it spread too far to count as localised in both functionals, even when the forces that it exerts on the atoms were artificially increased. So the trapping energy is given as 0. A large polaron, wider than the cell, isn't ruled out."]}, "run_times": {"this_property": ["Our DFT code, r²SCAN single point (8 atoms, 54 k-points): 6 s on 4 vCPUs (AMD EPYC).", "Our DFT code, r²SCAN DFPT Γ-point phonons, permittivity and Born charges with their ground state (8 atoms, 5×5×5 k-mesh, further k-points of its own for the field's response): 22 s on 16 vCPUs (AMD EPYC).", "pydefect, finite-size charge corrections: 3 s on 4 vCPUs (AMD EPYC)."]}}